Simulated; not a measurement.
{"formula": "La5Ag3", "space_group": "P6_3/mcm", "property": "plasma frequency and Fermi velocity", "method": {"name": "r²SCAN", "program": "The DFT code and BoltzTraP2 26.3.1", "known_error": "In our tests on 28 metals, its plasma frequencies missed the measured ones by 13% in the median and were mostly too high, most of all in the magnets Fe and FeSn, at 1.7 and 2.6 times the measured."}, "notes": ["BoltzTraP2 interpolated the bands from 4347 irreducible k-points. The sums over the Fermi surface are at 300 K, without spin–orbit coupling. The plasma frequency is Drude's, unscreened. All electrons are taken to have one mean free path λ, which isn't calculated. Correlations that make electrons heavier are left out."], "caution": "The crystal's structure or ground state is in some doubt; see the notes after the results.", "structure": {"cell": {"a": 9.048, "c": 6.976}, "sites": [["La", "4d", "1/3", "2/3", 0], ["La", "6g", 0.2381, 0, 0.25], ["Ag", "6g", 0.5983, 0, 0.25]], "relaxed_in": "r²SCAN", "starting_structure": "a calculated one from the Alexandria database"}, "values": {"plasma_frequency_eV": 2.14, "rms_fermi_velocity_1e5_m_per_s": 2.13, "resistivity_times_mean_free_path_1e-16_ohm_m2": 26.4, "lowest_plasma_frequency_eV": 1.64, "highest_plasma_frequency_eV": 2.89, "resistivity_times_mean_free_path_along_best_axis_1e-16_ohm_m2": 16.4, "resistivity_times_mean_free_path_along_worst_axis_1e-16_ohm_m2": 37.9}, "ground_state": {"method": "r²SCAN", "program": "dft", "energy_above_hull_meV_per_atom": 45, "magnetic_order": "none"}, "notes_on_the_results": {"notes": ["The plasma frequency is 1.64 eV in the ab plane and 2.89 along c, with a root mean square of 2.14. On their own k-mesh, these sums have 1.19 states per eV and atom at the Fermi level.", "The resistivity times λ is 37.9 × 10⁻¹⁶ Ω m² in the ab plane and 16.4 along c, with a harmonic mean of 26.4.", "The remaining notes are on the crystal's structure and ground state.", "Another structure of this formula, one from Alexandria in space group P4/mmm, lies 39 meV per atom below the crystal."]}, "run_times": {"this_property": ["r²SCAN single point with band energies, 16 runs (16 atoms, 150 k-points): from 20 s (bands at 98 k-points) to 6.3 min (bands at 1,449 k-points) on 16 vCPUs, summing to 32 min.", "BoltzTraP2, band interpolation and Boltzmann transport, 6 runs (16 atoms, 15 bands): from 2 s (20 irreducible k-points) to 20 s (1,615 irreducible k-points) on 4 vCPUs (AMD EPYC), summing to 34 s.", "BoltzTraP2, band interpolation and Boltzmann transport (16 atoms, 15 bands, 4,347 irreducible k-points): 2.5 min on 32 vCPUs (AMD EPYC).", "Together these used 9.9 vCPU-hours."]}}